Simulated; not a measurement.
{"series": "XPS lines: the dangling bonds of one stack, in a stack of Si₃N₄ on the polar faces of Al₀.₂₅Ga₀.₇₅N", "what_changes": "its site. The atom with the hole differs too, as each member says", "about": "These values are gathered from the members' own records, and the series may have further members that aren't given here. A pair of members is compared in the methods that have both. The methods disagree on it if two put it in opposite orders, each by more than any stated margin, and it's otherwise too close to tell if one is within that margin. Signs are counted likewise. A percentage is null where the mean size is within the margin. Agreement between methods doesn't show that they're right.", "quantities": [{"quantity": "the change that the defect makes in an atom's N 1s binding energy, in eV, with the defect in charge 0", "methods_and_checks": ["XPS binding energies by ΔSCF in VASP 6.6.1, with plane waves to 420 eV and PAW potentials, in the screened hybrid HSE06, the meta-GGA r²SCAN and the GGA PBEsol, each self-consistent. A binding energy is the total energy with one core electron taken from one atom, less the ground state's, with the atoms held. The valence electrons relax about the hole. The hole is spherical and has no spin, and the other core electrons are frozen, so there are no multiplets, spin–orbit splittings, satellites or widths. The structures were relaxed beforehand in our DFT code's HSE06. The runs have the one k-point (¼, ¼, ¼). The electron leaves the cell, and the hole's periodic images are removed by this study's own solution of Komsa and Pasquarello's model, with the layers' calculated optical permittivities. That leaves a lone hole at its nearest interface, with the thick layer on each side going on for ever, and with any layer of under 8.5 Å between them as it is. No layer has free carriers. The defect has the lowest form that a search found near its site, from starts that were built by rule or proposed by learned potentials. It's named as it was built, and its bonds show what it became. Only a few of the added and near atoms have a hole. Most near ones were picked for a bond to an added atom or for the largest change of their potential in our DFT code, so they aren't typical. Each charge has the spin that a search for lower electronic states found in our DFT code, and keeps it with the hole. Of the charges that stayed at the defect, those given are up to three that HSE06 has lowest as the Fermi level crosses the gap of Al₀.₂₅Ga₀.₇₅N, with the one at its top, and the neutral one of a bare O vacancy. None under −4 was tried, and those over +4 only for some impurities and added protons. The defect's own images are removed by that model too, with static permittivities, and its cell is lined up with the clean stack at the far atoms. Each binding energy is calculated as a difference from the same line in a gas, and put on an absolute scale by the measured N 1s at 405.56 eV in NH₃ (as given in Huang, J. Chem. Theory Comput., 20, 7990, 2024). A shift uses no measured value. The valence edge of Al₀.₂₅Ga₀.₇₅N is its bulk's, at the layer's middle in the clean stack, in each functional's own bands, and a crystal's includes spin–orbit coupling. Its distance from this cell's last filled level is our DFT code's, with r²SCAN's for PBEsol. A measurement from the Fermi level is higher by that level's height over the edge. Against measurements, this study's HSE06 values (r²SCAN's at metals) were off on average by 0.32 eV (28.4%) in 55 shifts of atoms at interfaces or defects (with the right sign in 50 of the 51 of 0.3 eV or more), 0.33 eV (12.1%) in 16 shifts between layers (with the right sign in 16 of the 16 of 0.3 eV or more) and 0.42 eV (42% of a typical shift of 1 eV) in 38 lines counted from another element's or from a metal's Fermi level. Our marks are 25% with nine right signs in ten for each of the first two groups, and 0.5 eV for the third. By those, the first misses. Without GeO₂'s values, whose miss led us to change Ge's PAW file, the first group was 0.29 eV (26.6%) off, and the first misses. 49 more measured values have no calculated one. A measured peak's assignment to a bonding is itself often inferred, and some were measured on another shell, as Ga's and Ge's 3d. As a test of the frozen core, HSE06's shifts between gas molecules were set against all-electron ΔSCF in PySCF: N 1s was, on average over 5 shifts, 0.07 eV (2%) off. Each value is one atom's, in one small model, and atoms of one bonding differ by a few tenths of an eV in a glass. The core is frozen but for the hole."], "members": [{"member": "a dangling bond on Al, backed by three N (built at H159), 0.7 Å into the Al₀.₂₅Ga₀.₇₅N from interface 1: N129, 1.9 Å from the defect's centre, with bonds to two Al and two Ga", "HSE06": -0.03, "r²SCAN": -0.03, "PBEsol": -0.01}, {"member": "a dangling bond on N, backed by two Si (built at H170), 3.3 Å into the amorphous Si₃N₄ from interface 1: N264, 2.6 Å from the defect's centre, with bonds to three Si", "HSE06": -0.04, "r²SCAN": -0.06}, {"member": "a dangling bond on N, backed by two Si and one Al (built at H154), 1.1 Å into the amorphous Si₃N₄ from interface 1: N153, 0.0 Å from the defect's centre, with bonds to two Si and one Al", "note": "With the defect in charge 0, the carrier's largest share is on N290, to which the missing atom wasn't bonded.", "HSE06": -2.1}, {"member": "a dangling bond on N, backed by two Si and one Ga (built at H152), 1.1 Å into the amorphous Si₃N₄ from interface 1: N185, 2.5 Å from the defect's centre, with bonds to two Si and one H", "HSE06": -0.15}, {"member": "a dangling bond on N, backed by two Si and one Ga (built at H156), 1.3 Å into the amorphous Si₃N₄ from interface 1: N155, 0.0 Å from the defect's centre, with bonds to two Si and one Ga", "note": "With the defect in charge 0, the carrier's largest share is on N278, to which the missing atom wasn't bonded; some of its carriers may lie in one of the stack's own traps, and not on the defect."}, {"member": "a dangling bond on N, backed by two Si and one Ga (built at H156), 1.3 Å into the amorphous Si₃N₄ from interface 1: N272, 2.8 Å from the defect's centre, with bonds to two Si and one Ga", "note": "With the defect in charge 0, the carrier's largest share is on N278, to which the missing atom wasn't bonded; some of its carriers may lie in one of the stack's own traps, and not on the defect.", "HSE06": -0.03, "r²SCAN": -0.04}, {"member": "a dangling bond on Si, backed by three N (built at H166), 5.1 Å into the amorphous Si₃N₄ from interface 2: N252, 1.8 Å from the defect's centre, with bonds to three Si", "HSE06": -0.05, "r²SCAN": -0.07, "PBEsol": -0.06}, {"member": "a dangling bond on Si, backed by three N (built at H168), 1.0 Å into the amorphous Si₃N₄ from interface 2: N248, 1.8 Å from the defect's centre, with bonds to three Si", "HSE06": -0.08, "r²SCAN": -0.09, "PBEsol": -0.07}, {"member": "a dangling bond on Si, backed by three N (built at H168), 1.0 Å into the amorphous Si₃N₄ from interface 2: N7, 3.6 Å from the defect's centre, with bonds to three Ga", "HSE06": 0.0, "r²SCAN": 0.0, "PBEsol": 0.0}]}, {"quantity": "the change that the defect makes in an atom's N 1s binding energy, in eV, with the defect in charge +1", "methods_and_checks": ["XPS binding energies by ΔSCF in VASP 6.6.1, with plane waves to 420 eV and PAW potentials, in the screened hybrid HSE06, the meta-GGA r²SCAN and the GGA PBEsol, each self-consistent. A binding energy is the total energy with one core electron taken from one atom, less the ground state's, with the atoms held. The valence electrons relax about the hole. The hole is spherical and has no spin, and the other core electrons are frozen, so there are no multiplets, spin–orbit splittings, satellites or widths. The structures were relaxed beforehand in our DFT code's HSE06. The runs have the one k-point (¼, ¼, ¼). The electron leaves the cell, and the hole's periodic images are removed by this study's own solution of Komsa and Pasquarello's model, with the layers' calculated optical permittivities. That leaves a lone hole at its nearest interface, with the thick layer on each side going on for ever, and with any layer of under 8.5 Å between them as it is. No layer has free carriers. The defect has the lowest form that a search found near its site, from starts that were built by rule or proposed by learned potentials. It's named as it was built, and its bonds show what it became. Only a few of the added and near atoms have a hole. Most near ones were picked for a bond to an added atom or for the largest change of their potential in our DFT code, so they aren't typical. Each charge has the spin that a search for lower electronic states found in our DFT code, and keeps it with the hole. Of the charges that stayed at the defect, those given are up to three that HSE06 has lowest as the Fermi level crosses the gap of Al₀.₂₅Ga₀.₇₅N, with the one at its top, and the neutral one of a bare O vacancy. None under −4 was tried, and those over +4 only for some impurities and added protons. The defect's own images are removed by that model too, with static permittivities, and its cell is lined up with the clean stack at the far atoms. Each binding energy is calculated as a difference from the same line in a gas, and put on an absolute scale by the measured N 1s at 405.56 eV in NH₃ (as given in Huang, J. Chem. Theory Comput., 20, 7990, 2024). A shift uses no measured value. The valence edge of Al₀.₂₅Ga₀.₇₅N is its bulk's, at the layer's middle in the clean stack, in each functional's own bands, and a crystal's includes spin–orbit coupling. Its distance from this cell's last filled level is our DFT code's, with r²SCAN's for PBEsol. A measurement from the Fermi level is higher by that level's height over the edge. Against measurements, this study's HSE06 values (r²SCAN's at metals) were off on average by 0.32 eV (28.4%) in 55 shifts of atoms at interfaces or defects (with the right sign in 50 of the 51 of 0.3 eV or more), 0.33 eV (12.1%) in 16 shifts between layers (with the right sign in 16 of the 16 of 0.3 eV or more) and 0.42 eV (42% of a typical shift of 1 eV) in 38 lines counted from another element's or from a metal's Fermi level. Our marks are 25% with nine right signs in ten for each of the first two groups, and 0.5 eV for the third. By those, the first misses. Without GeO₂'s values, whose miss led us to change Ge's PAW file, the first group was 0.29 eV (26.6%) off, and the first misses. 49 more measured values have no calculated one. A measured peak's assignment to a bonding is itself often inferred, and some were measured on another shell, as Ga's and Ge's 3d. As a test of the frozen core, HSE06's shifts between gas molecules were set against all-electron ΔSCF in PySCF: N 1s was, on average over 5 shifts, 0.07 eV (2%) off. Each value is one atom's, in one small model, and atoms of one bonding differ by a few tenths of an eV in a glass. The core is frozen but for the hole."], "members": [{"member": "a dangling bond on Al, backed by three N (built at H159), 1.2 Å into the Al₀.₂₅Ga₀.₇₅N from interface 1: N129, 1.8 Å from the defect's centre, with bonds to two Al and two Ga", "HSE06": 0.71, "r²SCAN": 0.68, "PBEsol": 0.64}, {"member": "a dangling bond on Ga, backed by three N (built at H160), 1.1 Å into the Al₀.₂₅Ga₀.₇₅N from interface 1: N157, 4.0 Å from the defect's centre, with bonds to two Si, one Ga and one H", "HSE06": 0.48, "r²SCAN": 0.47, "PBEsol": 0.44}, {"member": "a dangling bond on N, backed by two Ga and one Al (built at H161), 0.6 Å into the Al₀.₂₅Ga₀.₇₅N from interface 2: N14, 0.0 Å from the defect's centre, with bonds to two Ga, one Al and one Si", "note": "With the defect in charge +1, the defect has rebonded, and left the site at which it was built; some of its carriers may lie in one of the stack's own traps, and not on the defect.", "HSE06": 0.22, "r²SCAN": 0.17, "PBEsol": 0.21}, {"member": "a dangling bond on N, backed by two Ga and one Al (built at H161), 0.6 Å into the Al₀.₂₅Ga₀.₇₅N from interface 2: N173, 3.1 Å from the defect's centre, with bonds to two Si and one N", "note": "With the defect in charge +1, the defect has rebonded, and left the site at which it was built; some of its carriers may lie in one of the stack's own traps, and not on the defect.", "HSE06": 3.22, "r²SCAN": 3.14, "PBEsol": 3.0}, {"member": "a dangling bond on N, backed by two Si (built at H170), 3.5 Å into the amorphous Si₃N₄ from interface 1: N169, 0.0 Å from the defect's centre, with bonds to two Si and one N", "HSE06": 1.33, "r²SCAN": 1.15, "PBEsol": 1.13}, {"member": "a dangling bond on N, backed by two Si (built at H170), 3.5 Å into the amorphous Si₃N₄ from interface 1: N264, 1.6 Å from the defect's centre, with bonds to three Si and one N", "HSE06": 2.87, "r²SCAN": 2.73, "PBEsol": 2.61}, {"member": "a dangling bond on N, backed by two Si (built at H172), 3.4 Å into the amorphous Si₃N₄ from interface 2: N171, 0.0 Å from the defect's centre, with bonds to two Si and one N", "note": "With the defect in charge +1, the defect has rebonded, and left the site at which it was built.", "HSE06": 1.56, "r²SCAN": 1.51, "PBEsol": 1.51}, {"member": "a dangling bond on N, backed by two Si and one Ga (built at H152), 1.4 Å into the amorphous Si₃N₄ from interface 1: N151, 0.0 Å from the defect's centre, with bonds to two Si, one Ga and one N", "HSE06": 1.95, "r²SCAN": 1.85, "PBEsol": 1.79}, {"member": "a dangling bond on N, backed by two Si and one Ga (built at H152), 1.4 Å into the amorphous Si₃N₄ from interface 1: N185, 1.5 Å from the defect's centre, with bonds to two Si, one H and one N", "HSE06": 3.28, "r²SCAN": 3.16, "PBEsol": 3.01}, {"member": "a dangling bond on N, backed by two Si and one Ga (built at H156), 1.3 Å into the amorphous Si₃N₄ from interface 1: N155, 0.0 Å from the defect's centre, with bonds to two Si and one Ga", "note": "With the defect in charge +1, some of its carriers may lie in one of the stack's own traps, and not on the defect; 4 bonds beyond the defect's own atoms have formed or broken, so the changes include a rearrangement of the stack."}, {"member": "a dangling bond on N, backed by two Si and one Ga (built at H156), 1.3 Å into the amorphous Si₃N₄ from interface 1: N272, 2.7 Å from the defect's centre, with bonds to two Si, one Ga and one N", "note": "With the defect in charge +1, some of its carriers may lie in one of the stack's own traps, and not on the defect; 4 bonds beyond the defect's own atoms have formed or broken, so the changes include a rearrangement of the stack."}, {"member": "a dangling bond on Si, backed by three N (built at H166), 4.9 Å into the amorphous Si₃N₄ from interface 2: N252, 1.7 Å from the defect's centre, with bonds to three Si", "HSE06": 1.22, "r²SCAN": 1.14, "PBEsol": 1.05}, {"member": "a dangling bond on Si, backed by three N (built at H168), 0.6 Å into the amorphous Si₃N₄ from interface 2: N248, 1.8 Å from the defect's centre, with bonds to three Si", "HSE06": 0.62, "r²SCAN": 0.6, "PBEsol": 0.57}, {"member": "a dangling bond on Si, backed by three N (built at H168), 0.6 Å into the amorphous Si₃N₄ from interface 2: N7, 1.9 Å from the defect's centre, with bonds to three Ga and one Si", "HSE06": 1.82, "r²SCAN": 1.75, "PBEsol": 1.64}]}, {"quantity": "the change that the defect makes in an atom's Ga 2p binding energy, in eV, with the defect in charge −1", "methods_and_checks": ["XPS binding energies by ΔSCF in VASP 6.6.1, with plane waves to 420 eV and PAW potentials, in the screened hybrid HSE06, the meta-GGA r²SCAN and the GGA PBEsol, each self-consistent. A binding energy is the total energy with one core electron taken from one atom, less the ground state's, with the atoms held. The valence electrons relax about the hole. The hole is spherical and has no spin, and the other core electrons are frozen, so there are no multiplets, spin–orbit splittings, satellites or widths. The structures were relaxed beforehand in our DFT code's HSE06. The runs have the one k-point (¼, ¼, ¼). The electron leaves the cell, and the hole's periodic images are removed by this study's own solution of Komsa and Pasquarello's model, with the layers' calculated optical permittivities. That leaves a lone hole at its nearest interface, with the thick layer on each side going on for ever, and with any layer of under 8.5 Å between them as it is. No layer has free carriers. The defect has the lowest form that a search found near its site, from starts that were built by rule or proposed by learned potentials. It's named as it was built, and its bonds show what it became. Only a few of the added and near atoms have a hole. Most near ones were picked for a bond to an added atom or for the largest change of their potential in our DFT code, so they aren't typical. Each charge has the spin that a search for lower electronic states found in our DFT code, and keeps it with the hole. Of the charges that stayed at the defect, those given are up to three that HSE06 has lowest as the Fermi level crosses the gap of Al₀.₂₅Ga₀.₇₅N, with the one at its top, and the neutral one of a bare O vacancy. None under −4 was tried, and those over +4 only for some impurities and added protons. The defect's own images are removed by that model too, with static permittivities, and its cell is lined up with the clean stack at the far atoms. Each binding energy is calculated as a difference from the same line in a gas. A shift uses no measured value. The valence edge of Al₀.₂₅Ga₀.₇₅N is its bulk's, at the layer's middle in the clean stack, in each functional's own bands, and a crystal's includes spin–orbit coupling. Its distance from this cell's last filled level is our DFT code's, with r²SCAN's for PBEsol. A measurement from the Fermi level is higher by that level's height over the edge. Against measurements, this study's HSE06 values (r²SCAN's at metals) were off on average by 0.32 eV (28.4%) in 55 shifts of atoms at interfaces or defects (with the right sign in 50 of the 51 of 0.3 eV or more), 0.33 eV (12.1%) in 16 shifts between layers (with the right sign in 16 of the 16 of 0.3 eV or more) and 0.42 eV (42% of a typical shift of 1 eV) in 38 lines counted from another element's or from a metal's Fermi level. Our marks are 25% with nine right signs in ten for each of the first two groups, and 0.5 eV for the third. By those, the first misses. Without GeO₂'s values, whose miss led us to change Ge's PAW file, the first group was 0.29 eV (26.6%) off, and the first misses. 49 more measured values have no calculated one. A measured peak's assignment to a bonding is itself often inferred, and some were measured on another shell, as Ga's and Ge's 3d. Of the shifts in the first two groups, Ga's 6 were 0.39 eV (55%) off, too small. As a test of the frozen core, HSE06's shifts between gas molecules were set against all-electron ΔSCF in PySCF: Ga 2p was, on average over 2 shifts, 0.08 eV (5%) too large. Each value is one atom's, in one small model, and atoms of one bonding differ by a few tenths of an eV in a glass. The core is frozen but for the hole."], "members": [{"member": "a dangling bond on Ga, backed by three N (built at H160), 0.5 Å into the Al₀.₂₅Ga₀.₇₅N from interface 1: Ga137, 0.0 Å from the defect's centre, with bonds to three N and one Si", "note": "With the defect in charge −1, the defect has rebonded, and left the site at which it was built.", "HSE06": -0.4, "r²SCAN": -0.44, "PBEsol": -0.4}, {"member": "a dangling bond on N, backed by three Ga (built at H174), 1.0 Å into the Al₀.₂₅Ga₀.₇₅N from interface 2: Ga27, 1.8 Å from the defect's centre, with bonds to four N", "HSE06": -0.97, "r²SCAN": -0.95, "PBEsol": -0.89}], "agreement": {"margin": 0.1, "all methods": {"on_each_member's_sign": {"agree": 2, "disagree": 0}, "on_each_pair's_order": {"agree": 1, "disagree": 0}}, "r²SCAN against HSE06": {"on_each_member's_sign": {"agree": 2, "disagree": 0}, "on_each_pair's_order": {"agree": 1, "disagree": 0}, "mean_difference": -0.01, "mean_absolute_difference_as_percent_of_the_mean_size": 4.4, "mean_absolute_difference_in_changes_between_members_as_percent_of_their_mean_size": 10.5}, "PBEsol against HSE06": {"on_each_member's_sign": {"agree": 2, "disagree": 0}, "on_each_pair's_order": {"agree": 1, "disagree": 0}, "mean_difference": 0.04, "mean_absolute_difference_as_percent_of_the_mean_size": 5.8, "mean_absolute_difference_in_changes_between_members_as_percent_of_their_mean_size": 14.0}}}, {"quantity": "the change that the defect makes in an atom's N 1s binding energy, in eV, with the defect in charge −1", "methods_and_checks": ["XPS binding energies by ΔSCF in VASP 6.6.1, with plane waves to 420 eV and PAW potentials, in the screened hybrid HSE06, the meta-GGA r²SCAN and the GGA PBEsol, each self-consistent. A binding energy is the total energy with one core electron taken from one atom, less the ground state's, with the atoms held. The valence electrons relax about the hole. The hole is spherical and has no spin, and the other core electrons are frozen, so there are no multiplets, spin–orbit splittings, satellites or widths. The structures were relaxed beforehand in our DFT code's HSE06. The runs have the one k-point (¼, ¼, ¼). The electron leaves the cell, and the hole's periodic images are removed by this study's own solution of Komsa and Pasquarello's model, with the layers' calculated optical permittivities. That leaves a lone hole at its nearest interface, with the thick layer on each side going on for ever, and with any layer of under 8.5 Å between them as it is. No layer has free carriers. The defect has the lowest form that a search found near its site, from starts that were built by rule or proposed by learned potentials. It's named as it was built, and its bonds show what it became. Only a few of the added and near atoms have a hole. Most near ones were picked for a bond to an added atom or for the largest change of their potential in our DFT code, so they aren't typical. Each charge has the spin that a search for lower electronic states found in our DFT code, and keeps it with the hole. Of the charges that stayed at the defect, those given are up to three that HSE06 has lowest as the Fermi level crosses the gap of Al₀.₂₅Ga₀.₇₅N, with the one at its top, and the neutral one of a bare O vacancy. None under −4 was tried, and those over +4 only for some impurities and added protons. The defect's own images are removed by that model too, with static permittivities, and its cell is lined up with the clean stack at the far atoms. Each binding energy is calculated as a difference from the same line in a gas, and put on an absolute scale by the measured N 1s at 405.56 eV in NH₃ (as given in Huang, J. Chem. Theory Comput., 20, 7990, 2024). A shift uses no measured value. The valence edge of Al₀.₂₅Ga₀.₇₅N is its bulk's, at the layer's middle in the clean stack, in each functional's own bands, and a crystal's includes spin–orbit coupling. Its distance from this cell's last filled level is our DFT code's, with r²SCAN's for PBEsol. A measurement from the Fermi level is higher by that level's height over the edge. Against measurements, this study's HSE06 values (r²SCAN's at metals) were off on average by 0.32 eV (28.4%) in 55 shifts of atoms at interfaces or defects (with the right sign in 50 of the 51 of 0.3 eV or more), 0.33 eV (12.1%) in 16 shifts between layers (with the right sign in 16 of the 16 of 0.3 eV or more) and 0.42 eV (42% of a typical shift of 1 eV) in 38 lines counted from another element's or from a metal's Fermi level. Our marks are 25% with nine right signs in ten for each of the first two groups, and 0.5 eV for the third. By those, the first misses. Without GeO₂'s values, whose miss led us to change Ge's PAW file, the first group was 0.29 eV (26.6%) off, and the first misses. 49 more measured values have no calculated one. A measured peak's assignment to a bonding is itself often inferred, and some were measured on another shell, as Ga's and Ge's 3d. As a test of the frozen core, HSE06's shifts between gas molecules were set against all-electron ΔSCF in PySCF: N 1s was, on average over 5 shifts, 0.07 eV (2%) off. Each value is one atom's, in one small model, and atoms of one bonding differ by a few tenths of an eV in a glass. The core is frozen but for the hole."], "members": [{"member": "a dangling bond on Ga, backed by three N (built at H160), 0.5 Å into the Al₀.₂₅Ga₀.₇₅N from interface 1: N157, 3.4 Å from the defect's centre, with bonds to two Si, one Ga and one H", "note": "With the defect in charge −1, the defect has rebonded, and left the site at which it was built.", "HSE06": -1.14, "r²SCAN": -1.09}, {"member": "a dangling bond on N, backed by three Ga (built at H174), 1.0 Å into the Al₀.₂₅Ga₀.₇₅N from interface 2: N13, 0.0 Å from the defect's centre, with bonds to three Ga", "HSE06": -2.44, "r²SCAN": -2.4, "PBEsol": -2.22}, {"member": "a dangling bond on N, backed by two Al and one Ga (built at H162), 0.9 Å into the Al₀.₂₅Ga₀.₇₅N from interface 2: N15, 0.0 Å from the defect's centre, with bonds to two Al and one Ga", "HSE06": -2.97, "r²SCAN": -2.93, "PBEsol": -2.74}, {"member": "a dangling bond on N, backed by two Ga and one Al (built at H161), 0.7 Å into the Al₀.₂₅Ga₀.₇₅N from interface 2: N14, 0.0 Å from the defect's centre, with bonds to two Ga, one Al and one Si", "note": "With the defect in charge −1, the defect has rebonded, and left the site at which it was built.", "HSE06": -0.86, "r²SCAN": -0.88, "PBEsol": -0.76}, {"member": "a dangling bond on N, backed by two Ga and one Al (built at H161), 0.7 Å into the Al₀.₂₅Ga₀.₇₅N from interface 2: N173, 2.8 Å from the defect's centre, with bonds to two Si", "note": "With the defect in charge −1, the defect has rebonded, and left the site at which it was built.", "HSE06": -0.73, "r²SCAN": -0.71, "PBEsol": -0.66}, {"member": "a dangling bond on N, backed by two Si (built at H170), 3.2 Å into the amorphous Si₃N₄ from interface 1: N169, 0.0 Å from the defect's centre, with bonds to three Si", "note": "With the defect in charge −1, the defect has rebonded, and left the site at which it was built.", "HSE06": -1.0, "r²SCAN": -1.03, "PBEsol": -0.92}, {"member": "a dangling bond on N, backed by two Si (built at H170), 3.2 Å into the amorphous Si₃N₄ from interface 1: N264, 2.8 Å from the defect's centre, with bonds to three Si", "note": "With the defect in charge −1, the defect has rebonded, and left the site at which it was built.", "HSE06": -0.31, "r²SCAN": -0.3, "PBEsol": -0.29}, {"member": "a dangling bond on N, backed by two Si (built at H172), 3.5 Å into the amorphous Si₃N₄ from interface 2: N171, 0.0 Å from the defect's centre, with bonds to two Si", "HSE06": -2.61, "r²SCAN": -2.58, "PBEsol": -2.38}, {"member": "a dangling bond on N, backed by two Si and one Al (built at H154), 1.1 Å into the amorphous Si₃N₄ from interface 1: N153, 0.0 Å from the defect's centre, with bonds to two Si and one Al", "HSE06": -2.66, "r²SCAN": -2.63, "PBEsol": -2.44}, {"member": "a dangling bond on N, backed by two Si and one Al (built at H154), 1.1 Å into the amorphous Si₃N₄ from interface 1: N290, 2.7 Å from the defect's centre, with bonds to two Si and one Ga", "HSE06": -0.78, "r²SCAN": -0.77, "PBEsol": -0.71}, {"member": "a dangling bond on N, backed by two Si and one Ga (built at H152), 1.1 Å into the amorphous Si₃N₄ from interface 1: N151, 0.0 Å from the defect's centre, with bonds to two Si and one Ga", "r²SCAN": -2.3, "PBEsol": -2.13}, {"member": "a dangling bond on N, backed by two Si and one Ga (built at H152), 1.1 Å into the amorphous Si₃N₄ from interface 1: N185, 2.8 Å from the defect's centre, with bonds to two Si and one H", "HSE06": -0.81, "r²SCAN": -0.79, "PBEsol": -0.76}, {"member": "a dangling bond on N, backed by two Si and one Ga (built at H156), 1.3 Å into the amorphous Si₃N₄ from interface 1: N155, 0.0 Å from the defect's centre, with bonds to two Si and one Ga", "HSE06": -2.12, "r²SCAN": -2.09, "PBEsol": -1.93}, {"member": "a dangling bond on N, backed by two Si and one Ga (built at H156), 1.3 Å into the amorphous Si₃N₄ from interface 1: N272, 2.9 Å from the defect's centre, with bonds to two Si and one Ga", "HSE06": -0.58, "r²SCAN": -0.56, "PBEsol": -0.52}, {"member": "a dangling bond on Si, backed by three N (built at H166), 5.2 Å into the amorphous Si₃N₄ from interface 2: N252, 1.9 Å from the defect's centre, with bonds to three Si", "HSE06": -1.37, "r²SCAN": -1.36, "PBEsol": -1.25}, {"member": "a dangling bond on Si, backed by three N (built at H168), 1.0 Å into the amorphous Si₃N₄ from interface 2: N248, 2.0 Å from the defect's centre, with bonds to three Si", "HSE06": -1.31, "r²SCAN": -1.27, "PBEsol": -1.19}, {"member": "a dangling bond on Si, backed by three N (built at H168), 1.0 Å into the amorphous Si₃N₄ from interface 2: N7, 4.0 Å from the defect's centre, with bonds to three Ga", "HSE06": -0.39, "r²SCAN": -0.38, "PBEsol": -0.35}]}, {"quantity": "the change that the defect makes in an atom's Si 2p binding energy, in eV, with the defect in charge −1", "methods_and_checks": ["XPS binding energies by ΔSCF in VASP 6.6.1, with plane waves to 420 eV and PAW potentials, in the screened hybrid HSE06, the meta-GGA r²SCAN and the GGA PBEsol, each self-consistent. A binding energy is the total energy with one core electron taken from one atom, less the ground state's, with the atoms held. The valence electrons relax about the hole. The hole is spherical and has no spin, and the other core electrons are frozen, so there are no multiplets, spin–orbit splittings, satellites or widths. The structures were relaxed beforehand in our DFT code's HSE06. The runs have the one k-point (¼, ¼, ¼). The electron leaves the cell, and the hole's periodic images are removed by this study's own solution of Komsa and Pasquarello's model, with the layers' calculated optical permittivities. That leaves a lone hole at its nearest interface, with the thick layer on each side going on for ever, and with any layer of under 8.5 Å between them as it is. No layer has free carriers. The defect has the lowest form that a search found near its site, from starts that were built by rule or proposed by learned potentials. It's named as it was built, and its bonds show what it became. Only a few of the added and near atoms have a hole. Most near ones were picked for a bond to an added atom or for the largest change of their potential in our DFT code, so they aren't typical. Each charge has the spin that a search for lower electronic states found in our DFT code, and keeps it with the hole. Of the charges that stayed at the defect, those given are up to three that HSE06 has lowest as the Fermi level crosses the gap of Al₀.₂₅Ga₀.₇₅N, with the one at its top, and the neutral one of a bare O vacancy. None under −4 was tried, and those over +4 only for some impurities and added protons. The defect's own images are removed by that model too, with static permittivities, and its cell is lined up with the clean stack at the far atoms. Each binding energy is calculated as a difference from the same line in a gas, and put on an absolute scale by the measured Si 2p at 107.3 eV in SiH₄ (as given in Ozaki, arXiv:1607.05544, 2016). A shift uses no measured value. The valence edge of Al₀.₂₅Ga₀.₇₅N is its bulk's, at the layer's middle in the clean stack, in each functional's own bands, and a crystal's includes spin–orbit coupling. Its distance from this cell's last filled level is our DFT code's, with r²SCAN's for PBEsol. A measurement from the Fermi level is higher by that level's height over the edge. Against measurements, this study's HSE06 values (r²SCAN's at metals) were off on average by 0.32 eV (28.4%) in 55 shifts of atoms at interfaces or defects (with the right sign in 50 of the 51 of 0.3 eV or more), 0.33 eV (12.1%) in 16 shifts between layers (with the right sign in 16 of the 16 of 0.3 eV or more) and 0.42 eV (42% of a typical shift of 1 eV) in 38 lines counted from another element's or from a metal's Fermi level. Our marks are 25% with nine right signs in ten for each of the first two groups, and 0.5 eV for the third. By those, the first misses. Without GeO₂'s values, whose miss led us to change Ge's PAW file, the first group was 0.29 eV (26.6%) off, and the first misses. 49 more measured values have no calculated one. A measured peak's assignment to a bonding is itself often inferred, and some were measured on another shell, as Ga's and Ge's 3d. Of the shifts in the first two groups, Si's 36 were 0.20 eV (10.8%) off. As a test of the frozen core, HSE06's shifts between gas molecules were set against all-electron ΔSCF in PySCF: Si 2p was, on average over 5 shifts, 0.26 eV (12%) too large. Each value is one atom's, in one small model, and atoms of one bonding differ by a few tenths of an eV in a glass. The core is frozen but for the hole."], "members": [{"member": "a dangling bond on Ga, backed by three N (built at H160), 0.5 Å into the Al₀.₂₅Ga₀.₇₅N from interface 1: Si201, 2.5 Å from the defect's centre, with bonds to three N and one Ga", "note": "With the defect in charge −1, the defect has rebonded, and left the site at which it was built.", "HSE06": -1.48, "r²SCAN": -1.48, "PBEsol": -1.33}, {"member": "a dangling bond on N, backed by two Ga and one Al (built at H161), 0.7 Å into the Al₀.₂₅Ga₀.₇₅N from interface 2: Si204, 1.9 Å from the defect's centre, with bonds to four N", "note": "With the defect in charge −1, the defect has rebonded, and left the site at which it was built.", "HSE06": -0.45, "r²SCAN": -0.45, "PBEsol": -0.43}, {"member": "a dangling bond on N, backed by two Si (built at H170), 3.2 Å into the amorphous Si₃N₄ from interface 1: Si231, 1.8 Å from the defect's centre, with bonds to four N", "note": "With the defect in charge −1, the defect has rebonded, and left the site at which it was built.", "HSE06": -0.86, "r²SCAN": -0.83, "PBEsol": -0.8}, {"member": "a dangling bond on N, backed by two Si (built at H172), 3.5 Å into the amorphous Si₃N₄ from interface 2: Si207, 1.6 Å from the defect's centre, with bonds to four N", "HSE06": -1.29, "r²SCAN": -1.26, "PBEsol": -1.19}, {"member": "a dangling bond on Si, backed by three N (built at H166), 5.2 Å into the amorphous Si₃N₄ from interface 2: Si165, 0.0 Å from the defect's centre, with bonds to three N", "HSE06": -1.85, "r²SCAN": -1.85, "PBEsol": -1.63}, {"member": "a dangling bond on Si, backed by three N (built at H168), 1.0 Å into the amorphous Si₃N₄ from interface 2: Si167, 0.0 Å from the defect's centre, with bonds to three N", "HSE06": -1.74, "r²SCAN": -1.78, "PBEsol": -1.54}], "agreement": {"margin": 0.1, "all methods": {"on_each_member's_sign": {"agree": 6, "disagree": 0}, "on_each_pair's_order": {"agree": 14, "disagree": 0, "too_close_to_tell": 1}}, "r²SCAN against HSE06": {"on_each_member's_sign": {"agree": 6, "disagree": 0}, "on_each_pair's_order": {"agree": 14, "disagree": 0, "too_close_to_tell": 1}, "mean_difference": 0.00333, "mean_absolute_difference_as_percent_of_the_mean_size": 1.3, "mean_absolute_difference_in_changes_between_members_as_percent_of_their_mean_size": 4.5}, "PBEsol against HSE06": {"on_each_member's_sign": {"agree": 6, "disagree": 0}, "on_each_pair's_order": {"agree": 14, "disagree": 0, "too_close_to_tell": 1}, "mean_difference": 0.125, "mean_absolute_difference_as_percent_of_the_mean_size": 9.8, "mean_absolute_difference_in_changes_between_members_as_percent_of_their_mean_size": 15.0}}}, {"quantity": "the change that the defect makes in an atom's Si 2p binding energy, in eV, with the defect in charge +1", "methods_and_checks": ["XPS binding energies by ΔSCF in VASP 6.6.1, with plane waves to 420 eV and PAW potentials, in the screened hybrid HSE06, the meta-GGA r²SCAN and the GGA PBEsol, each self-consistent. A binding energy is the total energy with one core electron taken from one atom, less the ground state's, with the atoms held. The valence electrons relax about the hole. The hole is spherical and has no spin, and the other core electrons are frozen, so there are no multiplets, spin–orbit splittings, satellites or widths. The structures were relaxed beforehand in our DFT code's HSE06. The runs have the one k-point (¼, ¼, ¼). The electron leaves the cell, and the hole's periodic images are removed by this study's own solution of Komsa and Pasquarello's model, with the layers' calculated optical permittivities. That leaves a lone hole at its nearest interface, with the thick layer on each side going on for ever, and with any layer of under 8.5 Å between them as it is. No layer has free carriers. The defect has the lowest form that a search found near its site, from starts that were built by rule or proposed by learned potentials. It's named as it was built, and its bonds show what it became. Only a few of the added and near atoms have a hole. Most near ones were picked for a bond to an added atom or for the largest change of their potential in our DFT code, so they aren't typical. Each charge has the spin that a search for lower electronic states found in our DFT code, and keeps it with the hole. Of the charges that stayed at the defect, those given are up to three that HSE06 has lowest as the Fermi level crosses the gap of Al₀.₂₅Ga₀.₇₅N, with the one at its top, and the neutral one of a bare O vacancy. None under −4 was tried, and those over +4 only for some impurities and added protons. The defect's own images are removed by that model too, with static permittivities, and its cell is lined up with the clean stack at the far atoms. Each binding energy is calculated as a difference from the same line in a gas, and put on an absolute scale by the measured Si 2p at 107.3 eV in SiH₄ (as given in Ozaki, arXiv:1607.05544, 2016). A shift uses no measured value. The valence edge of Al₀.₂₅Ga₀.₇₅N is its bulk's, at the layer's middle in the clean stack, in each functional's own bands, and a crystal's includes spin–orbit coupling. Its distance from this cell's last filled level is our DFT code's, with r²SCAN's for PBEsol. A measurement from the Fermi level is higher by that level's height over the edge. Against measurements, this study's HSE06 values (r²SCAN's at metals) were off on average by 0.32 eV (28.4%) in 55 shifts of atoms at interfaces or defects (with the right sign in 50 of the 51 of 0.3 eV or more), 0.33 eV (12.1%) in 16 shifts between layers (with the right sign in 16 of the 16 of 0.3 eV or more) and 0.42 eV (42% of a typical shift of 1 eV) in 38 lines counted from another element's or from a metal's Fermi level. Our marks are 25% with nine right signs in ten for each of the first two groups, and 0.5 eV for the third. By those, the first misses. Without GeO₂'s values, whose miss led us to change Ge's PAW file, the first group was 0.29 eV (26.6%) off, and the first misses. 49 more measured values have no calculated one. A measured peak's assignment to a bonding is itself often inferred, and some were measured on another shell, as Ga's and Ge's 3d. Of the shifts in the first two groups, Si's 36 were 0.20 eV (10.8%) off. As a test of the frozen core, HSE06's shifts between gas molecules were set against all-electron ΔSCF in PySCF: Si 2p was, on average over 5 shifts, 0.26 eV (12%) too large. Each value is one atom's, in one small model, and atoms of one bonding differ by a few tenths of an eV in a glass. The core is frozen but for the hole."], "members": [{"member": "a dangling bond on Ga, backed by three N (built at H160), 1.1 Å into the Al₀.₂₅Ga₀.₇₅N from interface 1: Si201, 4.1 Å from the defect's centre, with bonds to four N", "HSE06": 0.33, "r²SCAN": 0.34, "PBEsol": 0.33}, {"member": "a dangling bond on N, backed by two Ga and one Al (built at H161), 0.6 Å into the Al₀.₂₅Ga₀.₇₅N from interface 2: Si204, 1.8 Å from the defect's centre, with bonds to four N", "note": "With the defect in charge +1, the defect has rebonded, and left the site at which it was built; some of its carriers may lie in one of the stack's own traps, and not on the defect.", "HSE06": 0.72, "r²SCAN": 0.7, "PBEsol": 0.66}, {"member": "a dangling bond on N, backed by two Si (built at H170), 3.5 Å into the amorphous Si₃N₄ from interface 1: Si231, 3.1 Å from the defect's centre, with bonds to four N", "HSE06": 0.42, "r²SCAN": 0.4, "PBEsol": 0.37}, {"member": "a dangling bond on N, backed by two Si (built at H172), 3.4 Å into the amorphous Si₃N₄ from interface 2: Si207, 1.8 Å from the defect's centre, with bonds to four N", "note": "With the defect in charge +1, the defect has rebonded, and left the site at which it was built.", "HSE06": 0.43, "r²SCAN": 0.41, "PBEsol": 0.39}, {"member": "a dangling bond on Si, backed by three N (built at H168), 0.6 Å into the amorphous Si₃N₄ from interface 2: Si167, 0.0 Å from the defect's centre, with bonds to four N", "HSE06": 1.03, "r²SCAN": 0.99, "PBEsol": 0.95}], "agreement": {"margin": 0.1, "all methods": {"on_each_member's_sign": {"agree": 5, "disagree": 0}, "on_each_pair's_order": {"agree": 7, "disagree": 0, "too_close_to_tell": 3}}, "r²SCAN against HSE06": {"on_each_member's_sign": {"agree": 5, "disagree": 0}, "on_each_pair's_order": {"agree": 7, "disagree": 0, "too_close_to_tell": 3}, "mean_difference": -0.018, "mean_absolute_difference_as_percent_of_the_mean_size": 3.8, "mean_absolute_difference_in_changes_between_members_as_percent_of_their_mean_size": 5.9}, "PBEsol against HSE06": {"on_each_member's_sign": {"agree": 5, "disagree": 0}, "on_each_pair's_order": {"agree": 7, "disagree": 0, "too_close_to_tell": 3}, "mean_difference": -0.046, "mean_absolute_difference_as_percent_of_the_mean_size": 7.8, "mean_absolute_difference_in_changes_between_members_as_percent_of_their_mean_size": 10.6}}}, {"quantity": "the change that the defect makes in an atom's Si 2p binding energy, in eV, with the defect in charge 0", "methods_and_checks": ["XPS binding energies by ΔSCF in VASP 6.6.1, with plane waves to 420 eV and PAW potentials, in the screened hybrid HSE06, the meta-GGA r²SCAN and the GGA PBEsol, each self-consistent. A binding energy is the total energy with one core electron taken from one atom, less the ground state's, with the atoms held. The valence electrons relax about the hole. The hole is spherical and has no spin, and the other core electrons are frozen, so there are no multiplets, spin–orbit splittings, satellites or widths. The structures were relaxed beforehand in our DFT code's HSE06. The runs have the one k-point (¼, ¼, ¼). The electron leaves the cell, and the hole's periodic images are removed by this study's own solution of Komsa and Pasquarello's model, with the layers' calculated optical permittivities. That leaves a lone hole at its nearest interface, with the thick layer on each side going on for ever, and with any layer of under 8.5 Å between them as it is. No layer has free carriers. The defect has the lowest form that a search found near its site, from starts that were built by rule or proposed by learned potentials. It's named as it was built, and its bonds show what it became. Only a few of the added and near atoms have a hole. Most near ones were picked for a bond to an added atom or for the largest change of their potential in our DFT code, so they aren't typical. Each charge has the spin that a search for lower electronic states found in our DFT code, and keeps it with the hole. Of the charges that stayed at the defect, those given are up to three that HSE06 has lowest as the Fermi level crosses the gap of Al₀.₂₅Ga₀.₇₅N, with the one at its top, and the neutral one of a bare O vacancy. None under −4 was tried, and those over +4 only for some impurities and added protons. The defect's own images are removed by that model too, with static permittivities, and its cell is lined up with the clean stack at the far atoms. Each binding energy is calculated as a difference from the same line in a gas, and put on an absolute scale by the measured Si 2p at 107.3 eV in SiH₄ (as given in Ozaki, arXiv:1607.05544, 2016). A shift uses no measured value. The valence edge of Al₀.₂₅Ga₀.₇₅N is its bulk's, at the layer's middle in the clean stack, in each functional's own bands, and a crystal's includes spin–orbit coupling. Its distance from this cell's last filled level is our DFT code's, with r²SCAN's for PBEsol. A measurement from the Fermi level is higher by that level's height over the edge. Against measurements, this study's HSE06 values (r²SCAN's at metals) were off on average by 0.32 eV (28.4%) in 55 shifts of atoms at interfaces or defects (with the right sign in 50 of the 51 of 0.3 eV or more), 0.33 eV (12.1%) in 16 shifts between layers (with the right sign in 16 of the 16 of 0.3 eV or more) and 0.42 eV (42% of a typical shift of 1 eV) in 38 lines counted from another element's or from a metal's Fermi level. Our marks are 25% with nine right signs in ten for each of the first two groups, and 0.5 eV for the third. By those, the first misses. Without GeO₂'s values, whose miss led us to change Ge's PAW file, the first group was 0.29 eV (26.6%) off, and the first misses. 49 more measured values have no calculated one. A measured peak's assignment to a bonding is itself often inferred, and some were measured on another shell, as Ga's and Ge's 3d. Of the shifts in the first two groups, Si's 36 were 0.20 eV (10.8%) off. As a test of the frozen core, HSE06's shifts between gas molecules were set against all-electron ΔSCF in PySCF: Si 2p was, on average over 5 shifts, 0.26 eV (12%) too large. Each value is one atom's, in one small model, and atoms of one bonding differ by a few tenths of an eV in a glass. The core is frozen but for the hole."], "members": [{"member": "a dangling bond on N, backed by two Si (built at H170), 3.3 Å into the amorphous Si₃N₄ from interface 1: Si231, 2.8 Å from the defect's centre, with bonds to four N", "HSE06": 0.03, "r²SCAN": 0.0}, {"member": "a dangling bond on N, backed by two Si (built at H172), 3.4 Å into the amorphous Si₃N₄ from interface 2: Si207, 1.7 Å from the defect's centre, with bonds to four N", "HSE06": -0.1}]}]}